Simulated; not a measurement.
{"formula": "Cr3NiB6", "space_group": "Amm2", "property": "a calculation that gave no result", "of": {"calculation": "small strains"}, "method": {"name": "small strains, for the crystal as relaxed in r²SCAN", "program": "The DFT code for the ground state"}, "notes": ["The remaining notes are on the crystal's structure and ground state.", "r²SCAN puts the magnetic metals Cr, Fe and Co too low in energy beside many of their compounds, so one that has been made can seem unstable, most of all where that element is among its competing phases.", "r²SCAN can give a metal moments that are too large, or that the real one lacks, and can choose the wrong order."], "caution": "The crystal's structure or ground state is in some doubt; see the notes after the results.", "structure": {"cell": {"a": 2.933, "b": 3.071, "c": 17.646}, "sites": [["Cr", "2a", 0, 0, 0], ["Cr", "2a", 0, 0, 0.2768], ["Cr", "2b", 0.5, 0, 0.132], ["Ni", "2b", 0.5, 0, 0.4072], ["B", "2a", 0, 0, 0.5832], ["B", "2a", 0, 0, 0.68], ["B", "2a", 0, 0, 0.8795], ["B", "2b", 0.5, 0, 0.5292], ["B", "2b", 0.5, 0, 0.7292], ["B", "2b", 0.5, 0, 0.8262]], "relaxed_in": "r²SCAN", "starting_structure": "a calculated one from the Materials Project"}, "ground_state": {"method": "r²SCAN", "program": "dft", "energy_above_hull_meV_per_atom": 22, "magnetic_order": "antiferromagnetic", "kind_of_order_is_decided_in_this_method": false}, "notes_on_the_results": {"notes": ["A strained cell's electrons did not reach self-consistency.", "The remaining notes are on the crystal's structure and ground state.", "The magnetic order is undecided, since the lowest states are too close to rank with confidence.", "In its magnetic order, a distortion shifts atoms by up to 0.01 Å, which is averaged out in the structure that is given."]}, "run_times": {"this_calculation": ["r²SCAN relaxation in a fixed cell for the elastic constants, 7 runs (20 atoms, 1,800 k-points, spin-polarised): from 2.5 min (6 steps) to 5.0 min (7 steps) on 16 vCPUs (AMD EPYC), summing to 25 min.", "r²SCAN relaxation in a fixed cell for the elastic constants, 4 runs (20 atoms, 1,800 k-points, spin-polarised): from 11 min (3 steps) to 67 min (7 steps) on 16 vCPUs (AMD EPYC), summing to 2.4 h.", "r²SCAN relaxation in a fixed cell for the elastic constants, with its SCF unconverged, 5 runs (20 atoms, 1,800 k-points, spin-polarised): 20 to 51 min each on 16 vCPUs (AMD EPYC), summing to 2.7 h.", "Together these used 88 vCPU-hours."]}}